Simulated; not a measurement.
{"formula": "CrZn3", "space_group": "I4/mmm", "property": "relaxed structure and formation energy", "method": {"name": "r²SCAN", "program": "dft", "known_error": "On magnetic metals in our tests, it missed measured formation enthalpies by 0.08 eV per atom and volumes by 2% on average. Its competing phases and elements may have used any of our builds. Put on one zero, their energies agreed within 0.13 meV per atom in nine of ten, but about one magnetic run in fifty ended in another state."}, "notes": ["A learned potential took the relaxation's first steps, and DFT finished it. No distortion of lower symmetry was looked for, except any that an order of spins or orbitals brings, so the crystal may be unstable against one.", "The hull is built from a list of measured and predicted phases of these elements, in the same method. Most of those were relaxed by a learned potential and then loosely by DFT, which in a few left the potential's cell as it was.", "In our tests the cohesive energies of 22 transition metals missed by 0.4 eV per atom on average, and a compound carries its elements' errors in proportion.", "The states at the Fermi level are averaged over about 0.1 eV.", "A label such as Zn1 counts that element's sites, in the structure's order.", "The formation energy is relative to antiferromagnetic bcc Cr and hcp Zn.", "r²SCAN puts the magnetic metals Cr, Fe and Co too low in energy beside many of their compounds, so one that has been made can seem unstable, most of all where that element is among its competing phases. In our tests, the formation energies of CoSb, Co₂P, Zr₂Co, HfCo₂, FeGe, FeSi and Cr₃Si lay about 0.1 to 0.2 eV per atom above measured ones, but those of Pt's alloys with Cr or Fe (CrPt₃, FePt, FePt₃ and Fe₃Pt) lay about as far below.", "r²SCAN can give a metal moments that are too large, or that the real one lacks, and can choose the wrong order."], "structure": {"cell": {"a": 3.905, "c": 14.954}, "sites": [["Cr", "4e", 0, 0, 0.1225], ["Zn", "4c", 0, 0.5, 0], ["Zn", "4d", 0, 0.5, 0.25], ["Zn", "4e", 0, 0, 0.3707]], "relaxed_in": "r²SCAN", "before_relaxation": {"source": "a calculated one from the Alexandria database", "space_group": "I4/mmm", "cell": {"a": 3.894, "c": 15.22}, "sites": [["Cr", "4e", 0, 0, 0.1226], ["Zn", "4c", 0, 0.5, 0], ["Zn", "4d", 0, 0.5, 0.25], ["Zn", "4e", 0, 0, 0.3702]]}}, "values": {"formation_energy_eV_per_atom": -0.006, "energy_above_hull_meV_per_atom": 80, "cohesive_energy_eV_per_atom": 1.98, "band_gap_eV": 0.0, "states_at_fermi_level_per_eV_per_atom": 0.32, "unenhanced_sommerfeld_coefficient_mJ_per_K2_per_mol_of_atoms": 0.76, "density_g_per_cm3": 7.23, "volume_Å3_per_atom": 14.25, "magnetic_order": "antiferromagnetic", "kind_of_order_is_decided_in_this_method": true, "net_moment_μB_per_formula_unit": 0.0, "dimensions_of_bonding": 3, "is_polar": false, "nearest_neighbours_Å": {"Zn–Zn": 2.66, "Cr–Zn": 2.68}, "neighbours": {"Cr": "12 Zn (4 at 2.68, 4 at 2.73 and 4 at 2.76 Å) [cuboctahedron]", "Zn1": "4 Cr at 2.68 Å and 8 Zn (4 at 2.75 and 4 at 2.76 Å) [cuboctahedron]", "Zn2": "8 Zn (4 at 2.66 and 4 at 2.76 Å) and 4 Cr at 2.73 Å [cuboctahedron]", "Zn3": "8 Zn (4 at 2.66 and 4 at 2.75 Å) and 4 Cr at 2.76 Å [cuboctahedron]"}, "shortest_distances_of_other_pairs_Å": {"Cr–Cr": 3.66}, "lowest_mixture_of_other_formulas": [{"formula": "CrZn2", "space_group": "P6_3/mmc", "share_of_atoms": 0.75, "formation_energy_eV_per_atom": -0.114, "structure_is_by_analogy": true}, {"formula": "Zn", "share_of_atoms": 0.25}], "energy_above_that_mixture_meV_per_atom": 80}, "notes_on_the_results": {"notes": ["Another structure of this formula, one built by analogy with a form of MnZn₃, in space group P6_3/mmc, lies 15 meV per atom below the crystal. That structure has a formation energy of −0.021 eV per atom and 14.2 Å³ per atom, and is listed with 8 atoms in its primitive cell. On its own mesh of k-points, that structure's gap is zero in r²SCAN."]}, "run_times": {"relaxation_and_ground_state": ["The learned potential PET-OMat, first guess at the structure, which DFT may not use (8 atoms): 8 s on 4 vCPUs (AMD EPYC).", "r²SCAN single point, 8 runs (spin-polarised): from 13 s (8 atoms, 72 k-points) to 33 s (8 atoms, 800 k-points) on 4 vCPUs (Intel Xeon), summing to 2.9 min.", "r²SCAN single point, 5 runs (16 atoms, spin-polarised): from 12 s (200 k-points, light settings) to 21 s (288 k-points, light settings) on 16 vCPUs (Intel Xeon), summing to 82 s.", "r²SCAN relaxation, 5 runs (spin-polarised): from 11 s (8 atoms, 800 k-points, 4 steps) to 25 s (16 atoms, 392 k-points, 5 steps) on 16 vCPUs (Intel Xeon), summing to 91 s.", "r²SCAN single point with band energies (16 atoms, 392 k-points, bands at 111 k-points, spin-polarised): 37 s on 16 vCPUs (Intel Xeon).", "Together these used 68 vCPU-minutes."]}}